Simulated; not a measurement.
{"formula": "MoFe2B", "space_group": "Cmcm", "property": "relaxed structure and formation energy", "method": {"name": "r²SCAN", "program": "dft", "known_error": "On magnetic metals in our tests, it missed measured formation enthalpies by 0.08 eV per atom and volumes by 2% on average. Its competing phases and elements may have used any of our builds. Put on one zero, their energies agreed within 0.13 meV per atom in nine of ten, but about one magnetic run in fifty ended in another state."}, "notes": ["A learned potential took the relaxation's first steps, and DFT finished it. No distortion of lower symmetry was looked for, except any that an order of spins or orbitals brings, so the crystal may be unstable against one.", "The hull is built from a list of measured and predicted phases of these elements, in the same method. Most of those were relaxed by a learned potential and then loosely by DFT, which in a few left the potential's cell as it was.", "In our tests the cohesive energies of 22 transition metals missed by 0.4 eV per atom on average, and a compound carries its elements' errors in proportion.", "The states at the Fermi level are averaged over about 0.1 eV.", "The formation energy is relative to bcc Mo, ferromagnetic bcc Fe and α-rhombohedral B.", "Our list of phases has no other structure of this formula, so none was compared.", "r²SCAN puts the magnetic metals Cr, Fe and Co too low in energy beside many of their compounds, so one that has been made can seem unstable, most of all where that element is among its competing phases. In our tests, the formation energies of CoSb, Co₂P, Zr₂Co, HfCo₂, FeGe, FeSi and Cr₃Si lay about 0.1 to 0.2 eV per atom above measured ones, but those of Pt's alloys with Cr or Fe (CrPt₃, FePt, FePt₃ and Fe₃Pt) lay about as far below.", "r²SCAN can give a metal moments that are too large, or that the real one lacks, and can choose the wrong order."], "structure": {"cell": {"a": 3.027, "b": 8.513, "c": 6.64}, "sites": [["Mo", "4c", 0, 0.0575, 0.25], ["Fe", "8f", 0, 0.3532, 0.0532], ["B", "4c", 0, 0.7683, 0.25]], "relaxed_in": "r²SCAN", "before_relaxation": {"source": "a calculated one from the Alexandria database", "space_group": "Cmcm", "cell": {"a": 3.025, "b": 8.519, "c": 6.543}, "sites": [["Mo", "4c", 0, 0.0597, 0.25], ["Fe", "8f", 0, 0.3554, 0.0561], ["B", "4c", 0, 0.7699, 0.25]]}}, "values": {"formation_energy_eV_per_atom": -0.189, "energy_above_hull_meV_per_atom": 93, "cohesive_energy_eV_per_atom": 5.48, "band_gap_eV": 0.0, "states_at_fermi_level_per_eV_per_atom": 0.5, "unenhanced_sommerfeld_coefficient_mJ_per_K2_per_mol_of_atoms": 1.18, "density_g_per_cm3": 8.48, "volume_Å3_per_atom": 10.69, "magnetic_order": "antiferromagnetic", "kind_of_order_is_decided_in_this_method": true, "net_moment_μB_per_formula_unit": 0.0, "dimensions_of_bonding": 3, "is_polar": false, "nearest_neighbours_Å": {"Fe–B": 2.13, "Mo–B": 2.35}, "neighbours": {"Mo": "3 B (2 at 2.35 and 1 at 2.46 Å), 10 Fe (4 at 2.63, 4 at 2.65 and 2 at 2.84 Å) and 2 Mo at 3.03 Å", "Fe": "3 B (2 at 2.13 and 1 at 2.26 Å), 4 Fe (2 at 2.42, 1 at 2.60 and 1 at 2.61 Å) and 5 Mo (2 at 2.63, 2 at 2.65 and 1 at 2.84 Å)", "B": "6 Fe (4 at 2.13 and 2 at 2.26 Å) and 3 Mo (2 at 2.35 and 1 at 2.46 Å)"}, "lowest_mixture_of_other_formulas": [{"formula": "Mo2FeB2", "space_group": "P4/mbm", "share_of_atoms": 0.625, "formation_energy_eV_per_atom": -0.451, "structure_is_from": "the Materials Project"}, {"formula": "Fe", "share_of_atoms": 0.375}], "energy_above_that_mixture_meV_per_atom": 93}, "notes_on_the_results": {"notes": ["The relaxed crystal is itself among the listed phases, one from Alexandria."]}, "run_times": {"relaxation_and_ground_state": ["The learned potential PET-OMat, first guess at the structure, which DFT may not use (8 atoms): 9 s on 4 vCPUs (AMD EPYC).", "r²SCAN single point, 9 runs (8 atoms): from 8 s (120 k-points, spin-polarised) to 24 s (600 k-points, spin-polarised, light settings) on 4 vCPUs (AMD EPYC), summing to 2.6 min.", "r²SCAN single point, 14 runs (spin-polarised): from 7 s (8 atoms, 432 k-points, light settings) to 28 s (16 atoms, 540 k-points) on 16 vCPUs (AMD EPYC), summing to 3.2 min.", "r²SCAN relaxation, 3 runs (spin-polarised): from 17 s (8 atoms, 432 k-points, 8 steps) to 21 s (16 atoms, 240 k-points, 7 steps) on 16 vCPUs (AMD EPYC), summing to 56 s.", "r²SCAN single point with band energies (16 atoms, 540 k-points, bands at 244 k-points, spin-polarised): 34 s on 16 vCPUs (AMD EPYC).", "Together these used 86 vCPU-minutes."]}}